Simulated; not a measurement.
{"formula": "Zr2ON2", "space_group": "P1", "property": "Seebeck coefficient against doping and temperature", "of": {"carriers": "holes"}, "method": {"name": "Boltzmann equation at a constant relaxation time, on HSE06's bands with spin–orbit coupling, as our own script fitted them to its levels and r²SCAN's", "program": "The DFT code and BoltzTraP2 26.3.1", "known_error": "In our only tests with gaps over 1 eV in r²SCAN, on three oxides and TiCoSb, whose gaps reach 2.2 eV, it fell short of all 14 measured coefficients, typically by a third."}, "notes": ["BoltzTraP2 interpolated the bands from 237 k-points that symmetry leaves distinct, and misses further points near the edges by about 1 meV.", "Each mass is that of one parabolic band with as many holes and the same conductivity or Seebeck coefficient.", "The values without an axis are for grains of all orientations side by side. In so low a symmetry the axes are the conductivity's principal ones, which are found anew at each doping and temperature.", "While one sign of carrier conducts, the coefficient depends on how the relaxation time changes with energy, and not on its length. The second set of values has scattering in proportion to the density of states, which in doped crystals missed measurements by more, nearly always falling short, and sometimes had the wrong sign.", "The highest power factor is sought among the dopings of 10¹⁷ to 10²¹ per cm³ that give the coefficient the carriers' own sign, and leave the Fermi level within 0.5 eV of the gap.", "Doping only moves the Fermi level in the static crystal's bands, which is crude at 10²¹ per cm³. Phonon drag and polarons are left out, and whether the crystal can be so doped or so heated isn't calculated.", "The remaining notes are on the crystal's structure and ground state.", "The gap in r²SCAN is typically 20 to 30% too narrow, by our tests."], "values": {"net_doping_per_cm3": [1e+18, 1e+19, 1e+20, 1e+21], "seebeck_coefficient_microvolt_per_K": {"300 K": [592, 395, 206, 61], "600 K": [676, 478, 282, 97], "900 K": [716, 518, 320, 127]}, "seebeck_coefficient_with_scattering_by_density_of_states_microvolt_per_K": {"300 K": [522, 326, 148, 27], "600 K": [620, 422, 229, 60], "900 K": [670, 472, 275, 90]}, "seebeck_coefficient_by_axis_microvolt_per_K": {"best conducting": {"300 K": [596, 399, 211, 66], "600 K": [680, 482, 286, 95], "900 K": [713, 515, 316, 117]}, "second": {"300 K": [591, 393, 203, 53], "600 K": [669, 471, 274, 91], "900 K": [710, 512, 314, 123]}, "third": {"300 K": [585, 388, 202, 62], "600 K": [680, 482, 287, 112], "900 K": [735, 536, 340, 157]}}, "conductivity_over_relaxation_time_1e18_per_ohm_m_s": {"300 K": [0.017, 0.17, 1.6, 12], "600 K": [0.013, 0.13, 1.3, 9.9], "900 K": [0.01, 0.1, 1.0, 8.0]}, "conductivity_over_relaxation_time_by_axis_1e18_per_ohm_m_s": {"best conducting": {"300 K": [0.023, 0.23, 2.2, 17], "600 K": [0.018, 0.18, 1.8, 14], "900 K": [0.014, 0.14, 1.4, 11]}, "second": {"300 K": [0.02, 0.2, 1.9, 13], "600 K": [0.015, 0.15, 1.4, 10], "900 K": [0.011, 0.11, 1.1, 8.3]}, "third": {"300 K": [0.0093, 0.093, 0.86, 6.3], "600 K": [0.007, 0.07, 0.67, 5.3], "900 K": [0.0057, 0.057, 0.56, 4.8]}}, "fermi_level_below_the_valence_band_top_eV": {"300 K": [-0.11, -0.05, 0.02, 0.14], "600 K": [-0.29, -0.17, -0.05, 0.12], "900 K": [-0.49, -0.31, -0.13, 0.09]}, "conductivity_mass_in_electron_masses": {"300 K": [1.6, 1.6, 1.7, 2.3], "600 K": [2.1, 2.1, 2.2, 2.8], "900 K": [2.7, 2.8, 2.8, 3.5]}, "seebeck_mass_in_electron_masses": {"300 K": [2.1, 2.2, 2.2, 2.1], "600 K": [2.1, 2.1, 2.0, 1.7], "900 K": [1.9, 1.9, 1.8, 1.6]}, "highest_power_factor_over_relaxation_time_1e10_W_per_m_K2_s": {"300 K": 7.6, "600 K": 13, "900 K": 15}, "doping_at_that_power_factor_per_cm3": {"300 K": 2e+20, "600 K": 4e+20, "900 K": 5e+20}, "seebeck_coefficient_at_that_power_factor_microvolt_per_K": {"300 K": 151, "600 K": 178, "900 K": 187}, "gap_of_these_bands_eV": 2.65}, "structure": {"cell": {"a": 8.784, "b": 8.788, "c": 8.79, "alpha": 109.63, "beta": 109.41, "gamma": 109.35}, "sites": [["Zr", "1a", 0, 0, 0], ["Zr", "1a", 0.0012, 0.4944, 0.5106], ["Zr", "1a", 0.0302, 0.2719, 0.8198], ["Zr", "1a", 0.21, 0.2385, 0.5383], ["Zr", "1a", 0.2387, 0.0142, 0.7858], ["Zr", "1a", 0.2442, 0.5279, 0.2992], ["Zr", "1a", 0.2882, 0.8159, 0.0389], ["Zr", "1a", 0.4627, 0.7696, 0.749], ["Zr", "1a", 0.4892, 0.0564, 0.5672], ["Zr", "1a", 0.5119, 0.5708, 0.0764], ["Zr", "1a", 0.529, 0.2729, 0.3287], ["Zr", "1a", 0.7157, 0.7443, 0.5426], ["Zr", "1a", 0.7391, 0.5291, 0.7797], ["Zr", "1a", 0.7413, 0.0186, 0.2923], ["Zr", "1a", 0.7876, 0.3154, 0.0439], ["Zr", "1a", 0.9616, 0.7697, 0.2564], ["O", "1a", 0.0242, 0.7512, 0.0315], ["O", "1a", 0.2342, 0.5567, 0.0456], ["O", "1a", 0.2908, 0.3005, 0.824], ["O", "1a", 0.4725, 0.4809, 0.2714], ["O", "1a", 0.5227, 0.0641, 0.8366], ["O", "1a", 0.7342, 0.2477, 0.2363], ["O", "1a", 0.7813, 0.2852, 0.7797], ["O", "1a", 0.9894, 0.0372, 0.2551], ["N", "1a", 0.0071, 0.2542, 0.0601], ["N", "1a", 0.0186, 0.5684, 0.2999], ["N", "1a", 0.2052, 0.7559, 0.7557], ["N", "1a", 0.2159, 0.9833, 0.5178], ["N", "1a", 0.2618, 0.49, 0.5256], ["N", "1a", 0.2816, 0.0721, 0.0606], ["N", "1a", 0.4769, 0.3012, 0.5524], ["N", "1a", 0.4851, 0.7976, 0.5154], ["N", "1a", 0.5129, 0.0191, 0.324], ["N", "1a", 0.5205, 0.7866, 0.0185], ["N", "1a", 0.7003, 0.5104, 0.012], ["N", "1a", 0.72, 0.7672, 0.8053], ["N", "1a", 0.7611, 0.7989, 0.3323], ["N", "1a", 0.7878, 0.5335, 0.556], ["N", "1a", 0.974, 0.2637, 0.5613], ["N", "1a", 0.9777, 0.9957, 0.742]], "relaxed_in": "r²SCAN", "starting_structure": "a calculated one from the Materials Project"}, "ground_state": {"method": "r²SCAN", "program": "dft", "energy_above_hull_meV_per_atom": 0, "magnetic_order": "none"}, "notes_on_the_results": {"notes": ["The bands are r²SCAN's, corrected by a fit to HSE06's own levels at 36 k-points. Near the edges the fit misses a point that is left out of it by about 2 meV, on average.", "The bands have a gap of 2.65 eV, against a gap of 1.96 eV in r²SCAN with spin–orbit coupling.", "Within 0.3 eV of their top, the valence bands have maxima at a point near k = (0.27, −0.28, 0.4) (2 valleys), at a point near k = (−0.45, 0.43, 0.33) (2 valleys, in one spin–orbit branch, 0.25 eV lower), at a point near k = (−0.47, 0.42, 0.35) (2 valleys, in one spin–orbit branch, 0.27 eV lower) and at a point near k = (0.12, −0.13, 0.02) (2 valleys, 0.28 eV lower). Here k is in the reciprocal axes of the conventional cell. Valleys with a barrier of under 15 meV between them count as one. Where the coupling parts the spins, a valley that is named for a point may lie beside it."]}, "run_times": {"this_property": ["r²SCAN+SOC single point with band energies, 8 runs (40 atoms, 3×3×3 k-mesh): from 1.9 min (bands at 6 k-points) to 4.8 min (bands at 46 k-points) on 16 vCPUs (Intel Xeon), summing to 25 min.", "Gaussian-process model of a hybrid's correction to the bands, 3 runs: 2 to 6 s each on 4 vCPUs (Intel Xeon), summing to 12 s.", "HSE06+SOC single point with band energies, 5 runs (40 atoms, 8 k-points, bands at 6 k-points, light settings): 5.8 to 24 min each on 32 vCPUs (Intel Xeon), summing to 58 min.", "BoltzTraP2, band interpolation and Boltzmann transport (40 atoms, 36 bands, 237 irreducible k-points): 8 s on 4 vCPUs (Intel Xeon).", "BoltzTraP2, band interpolation and search for valleys (40 atoms, 36 bands, 237 irreducible k-points): 5 s on 4 vCPUs (Intel Xeon).", "Together these used 38 vCPU-hours."]}}